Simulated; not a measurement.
{"formula": "NbNiGa", "space_group": "P-6m2", "property": "optical response and colour of a metal", "method": {"name": "r²SCAN", "program": "dft", "known_error": "In our tests on 21 metals, its reflectance near 633 nm missed the measured one by 4 percentage points in the median, but by 19 to 28 in copper, TiN and AuAl₂, and in an earlier test by 38 in VN."}, "notes": ["The spectrum is that of independent particles, without local fields or spin–orbit coupling. The free electrons' damping isn't calculated, but taken as 0.1 eV. The transitions between bands are smeared by 0.1 eV, and their lifetimes, which would smooth peaks and dips, are left out.", "A reflectance is a flat surface's at normal incidence, and the colour is that of its mirror reflection in daylight. They and ε are means over polarisations. The film is free-standing and has that mean ε, and the sunlight is AM1.5G. The sphere is far smaller than the wavelength, and a value for a range is a mean over photon energy.", "These are the figures of the magnetic order that is given, and can change much with that order. The plasma energy and colour can be far off if the moments are false.", "The lowest plasmon is taken as the first energy at which ε₁ rises through zero with an ε₂ under 2, or under 5 if that zero is sharp. The strongest peak of energy loss can lie far higher. Over 8 eV ε₁ often grazes zero, so the plasmon can be many eV wide, and another zero could have counted. Its energy hasn't been tested against measurement."], "caution": "The crystal's structure or ground state is in some doubt; see the notes after the results.", "structure": {"cell": {"a": 4.153, "c": 2.86}, "sites": [["Nb", "1a", 0, 0, 0], ["Ni", "1d", "1/3", "2/3", 0.5], ["Ga", "1f", "2/3", "1/3", 0.5]], "relaxed_in": "r²SCAN", "starting_structure": "a calculated one from the Alexandria database"}, "values": {"unscreened_plasma_energy_of_free_electrons_eV": 2.85, "least_unscreened_plasma_energy_over_polarisations_eV": 2.16, "polarisation_of_plasmon_and_onset": "along c", "lowest_plasmon_eV": 18.97, "interband_onset_eV": null, "reflectance_percent": {"450 nm": 54, "550 nm": 56, "633 nm": 55, "650 nm": 55}, "permittivity_at_633_nm": {"ε1": 7.7, "ε2": 27}, "interband_ε2": {"0.5 eV": 50, "0.75 eV": 53, "1 eV": 40, "1.25 eV": 31, "1.5 eV": 26, "2 eV": 27, "3 eV": 15, "5 eV": 12}, "colour_CIELAB": {"L*": 80, "a*": -2, "b*": 1, "C*": 2}, "sunlight_absorbed_by_an_opaque_piece_percent": 43, "daylight_through_a_10_nm_film_percent": 16, "width_of_hyperbolic_range_eV": 0.0, "absorption_of_a_small_sphere_in_water_um2_per_um3": {"400 to 700 nm": 12, "700 to 1350 nm": 3.9}, "mean_interband_ε2_from_800_to_2500_nm": 40}, "ground_state": {"method": "r²SCAN", "program": "dft", "energy_above_hull_meV_per_atom": 83, "magnetic_order": "antiferromagnetic", "kind_of_order_is_decided_in_this_method": false}, "notes_on_the_results": {"notes": ["The free electrons' plasma energy is 2.85 eV (2.2 across c and 3.8 along c). The plasmon is given for light polarised along c, where the crystal conducts best. That polarisation's ε₁ first rises through zero at 0.40 eV, but with an ε₂ of 74 that is too damped to count as a plasmon. The lowest zero that is sharp, or has little loss, is the plasmon at 18.97 eV.", "Up to 8 eV, the mean ε₂ of the transitions between bands has a local peak of 53 at 0.7 eV. For light polarised along c, the ε₂ of the transitions between bands is already over 1 at 0.3 eV, the lowest energy that is looked at, so no onset is given. A clear window, in which it stays under 1 just above the plasmon, is looked for only where the plasmon lies under 5 eV.", "At 633 nm, depending on the polarisation, it reflects 57% across c and 52% along c, a contrast of 5 points.", "The absorption of a small sphere of it in water has no strong, clear peak between 0.5 and 5 eV, but rises to 44 μm² per μm³ by 5 eV. The sphere's plasmon needs ε₁ near −3.5 and a small ε₂.", "From 0.84 eV to 1.83 eV, ε₁ is negative for one polarisation and positive for another, and that is the widest of several such stretches. But to count as hyperbolic it has to be larger in size than ε₂ in both, and no such range is 0.05 eV wide. Within that stretch it comes nearest at 1.36 eV, where ε is 17 + 26i across c and −15 + 33i along c.", "The remaining notes are on the crystal's structure and ground state.", "The crystal lies 83 meV per atom above another structure of this formula, one from Alexandria in space group F-43m.", "The magnetic order is undecided, since the lowest states are too close to rank with confidence. DFT often gives a metal weak moments that the real one lacks, so this one's may not be real."]}, "run_times": {"this_property": ["r²SCAN single point with independent-particle optics (6 atoms, 2,944 k-points, 92 bands, k·p interpolation between the k-points, spin-polarised): 2.3 min on 16 vCPUs (Intel Xeon)."]}}